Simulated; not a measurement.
{"formula": "AgReCl6", "space_group": "R-3", "property": "electric field gradients and quadrupole couplings", "method": {"name": "r²SCAN", "program": "dft", "known_error": "In our tests on 74 crystals, none a known magnet or with a U, 83 quadrupole couplings lay typically 10% from the measured ones, but small ones can be far off, and in four salts with nearly degenerate d orbitals Fe's Mössbauer splittings were mostly 1.6 to 3 times too large."}, "notes": ["The gradients are for atoms at rest. Vzz is the tensor's principal value of largest size. A coupling is the size of eQVzz/h, for the isotope's tabulated quadrupole moment Q (Stone, IAEA, INDC(NDS)-0833, 2021). The gradients are calculated with harder PAW data than usual, which can change the gradients at elements other than Re by about a tenth.", "Spin–orbit coupling is left out, which can move the gradients at and beside Re. In our tests it moved some heavy elements' by next to nothing, and Bi's in Bi₂Se₃ by over half.", "The gradients are those of the magnetic state, whose order, uneven filling of the orbitals or slight distortion can give a site a gradient or an asymmetry that the structure's symmetry forbids. Where it makes a site's atoms differ, the largest is given. An NQR line leaves out the hyperfine field of that order, which would split it.", "The remaining notes are on the crystal's structure and ground state.", "Without a U, r²SCAN can turn an insulating oxide or halide with moments into a metal.", "The magnetic orders were compared without spin–orbit coupling, which is strong on Re, and can change which is lowest.", "r²SCAN can give a metal moments that are too large, or that the real one lacks, and can choose the wrong order."], "caution": "Some of these results are doubtful; see the notes after them.", "values": {"sites": {"Ag": {"Vzz_1e21_V_per_m2": -0.88, "asymmetry": 0.0}, "Re": {"Vzz_1e21_V_per_m2": -4.32, "asymmetry": 0.0, "Vzz_axis": "along c", "isotope": "187Re", "quadrupole_coupling_size_MHz": 203, "highest_NQR_line_MHz": 60.8}, "Cl": {"Vzz_1e21_V_per_m2": 14.8, "asymmetry": 0.39, "isotope": "35Cl", "quadrupole_coupling_size_MHz": 29.2, "highest_NQR_line_MHz": 15.0}}}, "structure": {"cell": {"a": 6.181, "c": 17.08}, "sites": [["Ag", "3a", 0, 0, 0], ["Re", "3b", 0, 0, 0.5], ["Cl", "18f", 0.0196, 0.3176, 0.422]], "relaxed_in": "r²SCAN", "starting_structure": "a calculated one from the Alexandria database"}, "ground_state": {"method": "r²SCAN", "program": "dft", "energy_above_hull_meV_per_atom": 0, "magnetic_order": "ferromagnetic"}, "notes_on_the_results": {"notes": ["By Löwdin's projections, Re's d orbitals hold 5.25 electrons, and dxy + dx²−y² − (dxz + dyz)/2 − dz² is −0.05, with z along the axis of Vzz. These counts move charge from anions to cations, so they compare only between sites with like neighbours, and to about 0.03 electron. A positive imbalance makes Vzz more positive, but uneven p orbitals, which aren't counted, often outweigh it.", "At Ag and Cl, a coarser mesh of k-points may change the gradient by up to a quarter, or by 0.04 × 10²¹ V/m² where it is small.", "The remaining notes are on the crystal's structure and ground state.", "The Re ions lie on a symmetry axis and, by a rough count from the net moment, may have their d level partly filled. Uniform strains that split it led to no clearly lower state, but no run started from a Jahn–Teller distortion that alternates from ion to ion. So r²SCAN could have missed a gap that needs such a distortion, or an order of the orbitals or charges.", "Spin–orbit coupling takes the ground state's density of states at the Fermi level from 0.47 to 0.37 per eV per atom."]}, "run_times": {"this_property": ["r²SCAN single point with electric field gradients, 2 runs (8 atoms, spin-polarised, 800 eV cutoff): 2.1 min (11×11×11 k-mesh) and 3.8 min (13×13×13 k-mesh) on 16 vCPUs (Intel Xeon).", "r²SCAN single point (8 atoms, 8×8×8 k-mesh, spin-polarised): 46 s on 16 vCPUs (Intel Xeon).", "Together these used 1.8 vCPU-hours."]}}